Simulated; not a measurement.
{"formula": "BaMn2Sb2", "space_group": "I4/mmm", "property": "band gap", "method": {"name": "HSE06, without phonons or spin–orbit coupling, but for the values that name the coupling", "program": "dft", "known_error": "We have no test on such magnets, and in our tests on 44 magnetic insulators of 3d metals HSE06 missed the measured gap by 0.7 eV on average."}, "notes": ["HSE06's band edges were sought on its k-mesh, at points where the ground state's bands lie at or near their edges, and where its own levels pointed to a narrower gap. So a place that symmetry doesn't fix is usually taken from those bands, and is only rough.", "HSE06 can hold up moments and open a false gap in a compound that is really a metal, as many with one d electron or a mixed valence are.", "That is with the moments along c, and is only an estimate, since a magnet's band edges may be other states in the two methods.", "Coordinates of k are in the reciprocal axes of the conventional cell.", "The remaining notes are on the crystal's structure and ground state.", "r²SCAN+rVV10 can choose the wrong magnetic order, or give one to a crystal that really has none."], "structure": {"cell": {"a": 4.396, "c": 14.269}, "sites": [["Ba", "2a", 0, 0, 0], ["Mn", "4d", 0, 0.5, 0.25], ["Sb", "4e", 0, 0, 0.3643]], "relaxed_in": "r²SCAN+rVV10", "starting_structure": "a calculated one from the Materials Project"}, "values": {"band_gap_eV": 0.78, "gap_type": "indirect", "valence_top_at": "near k = (0.2, 0.2, 0)", "conduction_bottom_at": "near k = (0, 0, 0.67)", "least_direct_gap_eV": 1.08, "least_direct_gap_at": "Γ", "band_gap_with_spin_orbit_eV": 0.72}, "measured": ["Measured: band gap 0.41 eV (tetragonal ThCr2Si2-type, four-probe electrical resistivity)."], "ground_state": {"method": "r²SCAN+rVV10", "program": "dft", "energy_above_hull_meV_per_atom": 0, "band_gap_eV": 0.46, "band_gap_with_spin_orbit_eV": 0.4, "magnetic_order": "antiferromagnetic"}, "notes_on_the_results": {"notes": ["The gap with spin–orbit coupling is HSE06's, less the 0.06 eV that the coupling takes from the gap in r²SCAN+rVV10 on this structure."]}, "run_times": {"this_property": ["HSE06 single point with band energies, 2 runs (5 atoms, 75 k-points, spin-polarised): 28 s (bands at 6 k-points) and 47 s (bands at 1 k-point) on 16 vCPUs.", "HSE06 single point (5 atoms, 75 k-points, spin-polarised): 23 s on 16 vCPUs (AMD EPYC).", "Together these used 26 vCPU-minutes."]}}